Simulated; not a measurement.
{"material": "amorphous SiO₂/largely crystalline HfO₂ with an oxide layer of 75% Lu and 25% Gd", "family": "dipole layers between amorphous silica and largely crystalline hafnia", "design": {"dopant": "Lu", "codopant": "Gd", "share": 25}, "added_cations_1e14_per_cm2": {"Gd": 1.81, "Lu": 5.44}, "method": "Learned potentials made this structure. NEP89 quenched the two films, and PET-MAD relaxed them, and then, with every mass set to 25 u, melted the middle of the stack at 5000 K, held it at 3200 K for 4.5 ps, cooled it to 1400 K in 9 ps and then to 100 K, and relaxed it. r²SCAN in VASP at 420 eV (PAW, Γ point, dipole correction) then relaxed it for up to 12 steps, towards 0.12 eV/Å. Atoms tagged 0 stayed where the potentials put them, and those tagged 2 moved as one body. A threshold shift is the vacuum step of a blank, which is the same stack with a layer of HfO₂, less this stack's. The learned potential is poor for open 4f shells, so it melted Y in place of Gd, and only the DFT relaxation tells the two apart. There Gd is trivalent, with its 4f electrons held in the core, so their levels are left out of the gap. Our DFT code has no PAW file of Eu, Gd or Yb with 4f in the core, so VASP calculated these cells. The undoped ones are our DFT code's.", "check_against_measurements": "This method missed its check: for six elements, differences between mean shifts were 0.32 V off, where 0.25 was allowed and predicting no change gives 0.44. That supports a large change's direction, and not its size. The other quantities are unchecked. Measured with Gd alone, in other stacks: about −0.35 V from a cap of unknown dose, though +0.11 V without the gate's silicon overlayer (Caraveo-Frescas et al., Applied Physics Letters, 2012). No measured shift was compared for Lu.", "limits": "There is no silicon channel, gate metal or fixed charge, and the layer was put at the interface by hand. The potentials have no explicit long-range electrostatics. PET-MAD's energies favour large dipoles more than r²SCAN's do, so it probably exaggerates differences between layers. The slab's free faces can set its gap. The melt's height is fixed by an assumed volume for each oxide, which the added thickness mostly repeats.", "note": "This is one small glass. Its step scatters from glass to glass by 0.6 to 1.2 V, depending on the layer, so only the mean of many is a prediction. A state's shares are of its weight inside VASP's PAW spheres, and another division would give other shares.", "zero_of_the_shifts": "The blank only adds HfO₂ to HfO₂, which should shift nothing, yet its vacuum step lies 0.26 ± 0.05 V from that of the stack with no layer, for an unknown cause. So the zero of these shifts is unsure by about that much, and those from the blank were mostly more negative than the measured ones.", "threshold_shift_of_all_cells_V": {"mean": -0.373, "standard_error": 0.072, "cells": 128, "mean_from_the_stack_with_no_layer": -0.108}, "r2SCAN": {"vacuum_step_hafnia_less_silica_eV": -1.812, "slab_gap_eV": 4.158, "highest_filled_state_shares": {"O": 0.95, "Si": 0.01, "Hf": 0.0, "Lu": 0.01, "Gd": 0.04}, "lowest_empty_state_shares": {"O": 0.15, "Si": 0.0, "Hf": 0.85, "Lu": 0.0, "Gd": 0.0}, "threshold_shift_V": 0.844, "largest_force_left_eV_per_angstrom": 0.668, "dopants": {"Gd": {"effective_coordination_number": 4.21, "oxygen_bond_angstrom": 2.21, "share_of_its_oxygens_on_Si": 0.62, "share_of_its_oxygens_on_Hf": 0.38}, "Lu": {"effective_coordination_number": 5.13, "oxygen_bond_angstrom": 2.172, "share_of_its_oxygens_on_Si": 0.5, "share_of_its_oxygens_on_Hf": 0.68}}, "Si_O_Si_bridges": 37, "oxygens_on_one_Si": 22, "O_O_bonds": 0}, "structure_from_the_learned_potentials": {"cell_angstrom": [10.5, 10.5, 29.0], "elements": "O O O Si O O Si O O Si Si Si O O Si Si O Si O Si O Si Si Si O O Si O Si O O O Si Si O O Si O O Si O O Si O O O O O O O O O O Si O Si Si O O Si O O O O O O O O Si O O O O Hf Hf O O O O O O O O Hf Hf O O Hf O O O Hf O O O O Hf Hf O O O O Hf O Hf O O O Hf O Hf Hf O O O O O Hf Hf Hf O O O Hf Hf O O Hf O Hf O O O Hf O Hf O O O O Hf O Hf O Lu O Gd O Lu O O O O Lu O O O Lu O O Lu O Gd Lu", "tags": "01101111001111000100001000001101110101111011110100001100111001111000101021211221222121121211111111222211122221221211122112212211122222112112221111111111111111111111", "positions_angstrom": [[9.99, 1.163, 5.236], [3.616, 1.373, 11.305], [4.516, 0.029, 9.394], [6.334, 0.602, 7.026], [10.37, 8.394, 9.195], [0.117, 6.98, 14.418], [4.116, 8.089, 12.634], [0.04, 9.127, 11.702], [8.33, 4.993, 7.729], [7.31, 4.896, 8.993], [10.304, 1.882, 9.176], [5.776, 9.528, 9.133], [9.611, 3.958, 11.57], [7.122, 3.905, 10.336], [10.016, 8.405, 7.617], [2.273, 7.023, 6.846], [2.165, 5.665, 5.948], [1.136, 0.895, 15.262], [5.89, 4.426, 8.313], [10.462, 2.546, 6.026], [2.137, 4.033, 8.018], [7.879, 7.685, 5.803], [0.657, 5.922, 15.424], [8.198, 4.75, 6.112], [9.816, 9.944, 7.116], [5.176, 10.099, 6.474], [4.969, 8.501, 6.696], [7.59, 0.715, 6.008], [4.064, 3.667, 16.124], [7.452, 6.284, 9.735], [8.616, 7.689, 7.241], [8.339, 3.233, 15.183], [1.789, 3.558, 13.979], [0.404, 9.572, 10.219], [2.608, 6.528, 8.372], [7.68, 2.084, 12.039], [9.007, 10.452, 5.791], [1.674, 3.964, 12.422], [3.641, 4.631, 10.14], [8.365, 3.033, 10.984], [6.473, 9.107, 10.471], [3.49, 7.952, 6.252], [8.801, 8.544, 17.204], [0.466, 1.968, 16.428], [8.865, 2.508, 9.538], [5.23, 2.723, 15.562], [8.546, 9.016, 5.04], [1.691, 1.986, 14.146], [6.987, 0.029, 8.391], [0.841, 7.789, 6.896], [8.214, 6.169, 5.269], [1.482, 3.083, 5.665], [4.74, 8.895, 13.874], [3.394, 10.447, 10.604], [6.249, 7.796, 5.958], [5.566, 3.624, 6.914], [2.43, 5.135, 9.206], [6.371, 0.462, 14.8], [10.127, 0.377, 9.654], [2.477, 4.132, 6.433], [10.492, 2.224, 7.608], [2.543, 7.547, 18.261], [1.954, 10.05, 9.971], [2.415, 0.069, 15.802], [7.803, 7.488, 18.102], [5.664, 2.043, 7.226], [4.088, 3.887, 6.286], [4.992, 8.235, 8.285], [0.686, 3.942, 11.099], [6.736, 4.058, 5.865], [1.098, 5.206, 10.176], [9.41, 3.754, 5.682], [3.578, 0.451, 21.947], [1.572, 2.175, 18.268], [2.166, 5.707, 22.432], [4.92, 5.573, 19.944], [5.463, 0.487, 18.21], [8.787, 2.209, 23.911], [8.789, 9.205, 23.912], [10.254, 5.492, 16.77], [1.051, 0.458, 22.146], [6.302, 3.959, 22.147], [0.729, 9.208, 23.958], [9.535, 3.569, 16.594], [10.082, 0.457, 23.539], [10.262, 8.085, 17.73], [7.987, 4.146, 17.962], [2.167, 9.207, 22.432], [3.088, 6.954, 13.2], [8.788, 5.709, 23.914], [10.332, 3.301, 18.588], [8.902, 3.996, 19.772], [8.38, 8.546, 15.68], [5.298, 6.984, 12.122], [7.682, 5.703, 20.243], [0.184, 0.756, 18.915], [1.287, 5.922, 18.33], [8.981, 0.27, 19.806], [8.83, 7.452, 21.954], [3.537, 9.205, 23.905], [8.83, 0.453, 21.955], [0.728, 2.208, 23.959], [6.572, 9.066, 14.662], [7.578, 9.175, 20.261], [3.806, 7.473, 19.893], [6.303, 0.46, 22.146], [3.577, 3.955, 21.948], [1.049, 3.957, 22.144], [4.83, 7.457, 23.533], [4.942, 9.246, 20.002], [7.418, 9.208, 22.439], [2.165, 2.208, 22.431], [10.153, 9.072, 20.157], [5.976, 2.208, 23.96], [2.23, 4.19, 18.414], [2.378, 2.242, 20.257], [3.148, 2.541, 16.841], [4.83, 0.456, 23.532], [10.082, 3.957, 23.538], [4.527, 5.503, 13.378], [2.357, 5.871, 20.281], [1.052, 7.457, 22.145], [6.303, 7.459, 22.148], [3.666, 4.03, 19.906], [4.83, 3.957, 23.532], [5.977, 5.707, 23.96], [4.928, 2.534, 19.794], [6.231, 9.172, 18.453], [5.169, 7.376, 18.256], [7.417, 2.209, 22.438], [3.535, 2.206, 23.902], [3.537, 5.709, 23.903], [0.73, 5.706, 23.958], [10.082, 7.457, 23.538], [4.56, 4.91, 17.059], [9.017, 7.461, 19.887], [3.579, 7.453, 21.947], [8.146, 2.144, 20.207], [2.452, 9.086, 20.384], [8.827, 3.956, 21.955], [7.418, 5.708, 22.44], [5.977, 9.21, 23.96], [4.116, 0.697, 19.847], [2.803, 0.465, 18.374], [1.284, 9.409, 18.706], [8.279, 9.959, 17.93], [4.882, 3.032, 10.731], [0.64, 4.35, 14.829], [4.064, 7.148, 16.369], [5.364, 6.258, 14.917], [10.192, 5.852, 19.597], [10.482, 10.465, 14.706], [0.886, 2.613, 10.174], [7.207, 7.513, 11.34], [3.228, 4.175, 14.646], [7.812, 8.497, 13.153], [3.676, 9.114, 11.508], [9.898, 8.785, 13.658], [5.373, 3.82, 12.7], [5.436, 9.011, 16.45], [4.453, 0.683, 16.287], [2.041, 6.23, 16.211], [6.797, 2.434, 14.0], [6.366, 5.574, 18.384]]}, "structure_after_r2SCAN": {"cell_angstrom": [10.5, 10.5, 29.0], "elements": "O O O Si O O Si O O Si Si Si O O Si Si O Si O Si O Si Si Si O O Si O Si O O O Si Si O O Si O O Si O O Si O O O O O O O O O O Si O Si Si O O Si O O O O O O O O Si O O O O Hf Hf O O O O O O O O Hf Hf O O Hf O O O Hf O O O O Hf Hf O O O O Hf O Hf O O O Hf O Hf Hf O O O O O Hf Hf Hf O O O Hf Hf O O Hf O Hf O O O Hf O Hf O O O O Hf O Hf O Lu O Gd O Lu O O O O Lu O O O Lu O O Lu O Gd Lu", "tags": "01101111001111000100001000001101110101111011110100001100111001111000101021211221222121121211111111222211122221221211122112212211122222112112221111111111111111111111", "positions_angstrom": [[9.99, 1.163, 5.236], [3.592, 1.316, 11.366], [4.491, 0.015, 9.435], [6.334, 0.602, 7.026], [10.342, 8.357, 9.202], [-0.027, 7.004, 14.439], [4.041, 7.943, 12.636], [-0.107, 9.109, 11.714], [8.33, 4.993, 7.729], [7.31, 4.896, 8.993], [10.31, 1.866, 9.167], [5.763, 9.526, 9.133], [9.598, 3.929, 11.572], [7.142, 3.895, 10.331], [10.016, 8.405, 7.617], [2.273, 7.023, 6.846], [2.165, 5.665, 5.948], [1.004, 0.88, 15.228], [5.89, 4.426, 8.313], [10.462, 2.546, 6.026], [2.137, 4.033, 8.018], [7.879, 7.685, 5.803], [0.547, 5.914, 15.398], [8.198, 4.75, 6.112], [9.816, 9.944, 7.116], [5.176, 10.099, 6.474], [4.969, 8.501, 6.696], [7.59, 0.715, 6.008], [3.943, 3.587, 16.15], [7.41, 6.278, 9.751], [8.616, 7.689, 7.241], [8.244, 3.213, 15.197], [1.677, 3.536, 13.955], [0.358, 9.524, 10.241], [2.608, 6.528, 8.372], [7.666, 2.031, 12.009], [9.007, 10.452, 5.791], [1.665, 3.963, 12.402], [3.587, 4.574, 10.129], [8.362, 2.998, 10.974], [6.42, 9.073, 10.482], [3.49, 7.952, 6.252], [8.66, 8.518, 17.167], [0.356, 1.954, 16.405], [8.86, 2.468, 9.533], [5.104, 2.641, 15.573], [8.546, 9.016, 5.04], [1.502, 1.973, 14.099], [6.987, 0.029, 8.391], [0.841, 7.789, 6.896], [8.214, 6.169, 5.269], [1.482, 3.083, 5.665], [4.594, 8.607, 14.002], [3.379, 10.387, 10.667], [6.249, 7.796, 5.958], [5.566, 3.624, 6.914], [2.396, 5.14, 9.202], [6.11, 0.4, 14.719], [10.169, 0.354, 9.626], [2.477, 4.132, 6.433], [10.492, 2.224, 7.608], [2.406, 7.486, 18.236], [1.94, 9.93, 10.086], [2.309, 0.074, 15.724], [7.68, 7.437, 18.048], [5.664, 2.043, 7.226], [4.088, 3.887, 6.286], [4.992, 8.235, 8.285], [0.668, 3.936, 11.084], [6.736, 4.058, 5.865], [1.05, 5.203, 10.151], [9.41, 3.754, 5.682], [3.463, 0.375, 21.886], [1.421, 2.099, 18.236], [2.051, 5.632, 22.371], [4.767, 5.491, 19.905], [5.286, 0.404, 18.179], [8.671, 2.134, 23.85], [8.673, 9.129, 23.852], [10.159, 5.456, 16.749], [0.936, 0.383, 22.086], [6.187, 3.884, 22.086], [0.614, 9.133, 23.898], [9.416, 3.554, 16.602], [9.967, 0.382, 23.478], [10.145, 8.097, 17.625], [7.873, 4.154, 17.948], [2.052, 9.132, 22.371], [2.967, 6.8, 13.054], [8.672, 5.634, 23.853], [10.191, 3.234, 18.579], [8.758, 3.944, 19.72], [8.241, 8.545, 15.641], [5.28, 6.881, 12.167], [7.54, 5.653, 20.21], [0.022, 0.676, 18.856], [1.16, 5.852, 18.306], [8.844, 0.199, 19.764], [8.715, 7.377, 21.893], [3.422, 9.13, 23.844], [8.715, 0.378, 21.895], [0.613, 2.133, 23.899], [6.43, 9.018, 14.672], [7.436, 9.105, 20.219], [3.672, 7.395, 19.845], [6.188, 0.385, 22.085], [3.462, 3.879, 21.888], [0.934, 3.882, 22.083], [4.715, 7.382, 23.473], [4.793, 9.162, 19.96], [7.303, 9.133, 22.378], [2.05, 2.133, 22.37], [9.998, 8.994, 20.097], [5.861, 2.132, 23.899], [2.057, 4.12, 18.384], [2.229, 2.175, 20.212], [3.049, 2.453, 16.89], [4.714, 0.381, 23.471], [9.967, 3.882, 23.477], [4.373, 5.358, 13.312], [2.226, 5.797, 20.236], [0.936, 7.382, 22.085], [6.188, 7.384, 22.088], [3.53, 3.944, 19.847], [4.715, 3.882, 23.472], [5.862, 5.632, 23.9], [4.756, 2.43, 19.778], [6.075, 9.108, 18.424], [5.038, 7.302, 18.221], [7.302, 2.133, 22.378], [3.42, 2.13, 23.841], [3.422, 5.634, 23.842], [0.615, 5.631, 23.897], [9.967, 7.381, 23.477], [4.433, 4.816, 17.11], [8.849, 7.394, 19.853], [3.464, 7.378, 21.886], [8.031, 2.077, 20.165], [2.319, 9.015, 20.347], [8.712, 3.881, 21.895], [7.302, 5.633, 22.38], [5.861, 9.134, 23.899], [3.946, 0.597, 19.792], [2.614, 0.368, 18.347], [1.131, 9.331, 18.696], [8.113, 9.914, 17.91], [4.864, 2.961, 10.66], [0.524, 4.365, 14.765], [3.975, 7.098, 16.292], [5.169, 6.031, 14.908], [10.045, 5.818, 19.524], [10.304, 10.467, 14.722], [0.882, 2.598, 10.178], [7.169, 7.49, 11.348], [3.11, 4.083, 14.679], [7.693, 8.498, 13.153], [3.747, 9.079, 11.578], [9.768, 8.791, 13.659], [5.273, 3.716, 12.667], [5.326, 8.946, 16.44], [4.322, 0.623, 16.249], [1.946, 6.21, 16.169], [6.71, 2.395, 13.959], [6.219, 5.526, 18.38]]}, "run_times": ["melt and quench of 2 cells with the learned potential PET-MAD, 64 runs (164 atoms): 4,223 to 5,994 s each on 4 vCPUs (AMD EPYC).", "r²SCAN relaxation in VASP, 128 runs (164 atoms): 2,207 to 19,687 s each on 16 vCPUs (AMD EPYC, Intel Xeon).", "HSE06 single point in VASP, 4 runs (164 atoms): 1,446 to 2,193 s each on 16 vCPUs (AMD EPYC)."]}